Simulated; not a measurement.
{"formula": "C13H9NO2", "space_group": "P2_1", "property": "spin–orbit splittings at the band edges", "method": {"name": "r²SCAN with spin–orbit coupling", "program": "dft", "known_error": "In our tests on 11 semiconductors with no atom heavier than tellurium, r²SCAN's split-off energies were typically 5% under the measured ones (in Carrier and Wei, arXiv:cond-mat/0403409), while its gaps are usually too narrow, and its spin splittings have had only one test against measurement (Sakano et al., arXiv:1205.3005)."}, "notes": ["The bands, and so the gap, were made self-consistent with spin–orbit coupling, with no atom moved.", "Coordinates of k are in the reciprocal axes of the conventional cell.", "The remaining notes are on the crystal's structure and ground state.", "In a crystal of molecules, the gap in r²SCAN+rVV10 was typically 35 to 45% narrower than by G₀W₀ in our tests."], "structure": {"cell": {"a": 7.941, "b": 4.698, "c": 12.836, "beta": 103.03}, "sites": [["C", "2a", 0.0289, 0, 0.1858], ["C", "2a", 0.0109, 0.7187, 0.891], ["C", "2a", 0.0795, 0.5828, 0.3431], ["C", "2a", 0.0972, 0.3808, 0.4243], ["C", "2a", 0.105, 0.4082, 0.7668], ["C", "2a", 0.1737, 0.8304, 0.921], ["C", "2a", 0.1979, 0.8726, 0.2145], ["C", "2a", 0.2176, 0.6507, 0.2965], ["C", "2a", 0.2536, 0.241, 0.4575], ["C", "2a", 0.2711, 0.5157, 0.7961], ["C", "2a", 0.3084, 0.7266, 0.8752], ["C", "2a", 0.3736, 0.5038, 0.3308], ["C", "2a", 0.3918, 0.2996, 0.4099], ["H", "2a", 0.0123, 0.8329, 0.5414], ["H", "2a", 0.0916, 0.2992, 0.0737], ["H", "2a", 0.2038, 0.9934, 0.9819], ["H", "2a", 0.2684, 0.0839, 0.5207], ["H", "2a", 0.372, 0.4357, 0.7595], ["H", "2a", 0.4336, 0.2542, 0.1235], ["H", "2a", 0.4786, 0.5544, 0.2927], ["H", "2a", 0.4893, 1.0096, 0.9536], ["H", "2a", 0.5121, 0.1842, 0.4354], ["O", "2a", 0.0783, 0.2075, 0.6878], ["O", "2a", 0.3199, 0.9409, 0.1738], ["N", "2a", 0.4715, 0.8264, 0.911]], "relaxed_in": "r²SCAN+rVV10", "starting_structure": "a measured one from the Crystallography Open Database"}, "values": {"r²SCAN_gap_without_the_coupling_eV": 2.49, "r²SCAN_gap_with_the_coupling_eV": 2.49, "valence_top_at": "near k = (0, 0.5, 0.17)", "conduction_bottom_at": "near k = (0, 0.42, 0)", "valence_spin_splitting_meV": 0, "conduction_spin_splitting_meV": 0}, "ground_state": {"method": "r²SCAN+rVV10", "program": "dft", "energy_above_hull_meV_per_atom": 192, "magnetic_order": "none"}, "notes_on_the_results": {"notes": ["Without the coupling, neither edge is a threefold level that lies clear of the other bands, so no split-off energy is given.", "Spins at the valence edge: the band's two branches lie within 1 meV of each other. At the zone-boundary point k = (0, 0.5, 0) the level is fourfold, or nearly, so no one linear coefficient describes it.", "Spins at the conduction edge: the band's two branches lie within 1 meV of each other. The edge lies 0.111 Å⁻¹ from the zone-boundary point k = (0, 0.5, 0), where time reversal makes them meet, and 21 meV lower than the band there. That is more than the splitting, so the edge has been moved by something else, and no linear coefficient describes it.", "The remaining notes are on the crystal's structure and ground state.", "Its volume ends 6% smaller than in the measured structure from which it began. The calculation leaves out thermal and zero-point expansion."]}, "run_times": {"this_property": ["r²SCAN single point, 2 runs (50 atoms): 10 s (24 k-points) and 15 s (80 k-points) on 16 vCPUs (AMD EPYC).", "r²SCAN single point with band energies, 3 runs (50 atoms, 24 k-points): from 15 s (bands at 24 k-points) to 23 s (bands at 73 k-points) on 16 vCPUs (AMD EPYC), summing to 59 s.", "r²SCAN+SOC single point with band energies (50 atoms, 24 k-points, with a search for the band edges over many further k-points): 1.7 min on 16 vCPUs (AMD EPYC).", "Together these used 50 vCPU-minutes."]}}